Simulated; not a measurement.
{"formula": "Ca2Au17", "space_group": "R-3m", "property": "optical response and colour of a metal", "method": {"name": "r²SCAN", "program": "dft", "known_error": "In our tests on 21 metals, its reflectance near 633 nm missed the measured one by 4 percentage points in the median, but by 19 to 28 in copper, TiN and AuAl₂, and in an earlier test by 38 in VN."}, "notes": ["The spectrum is that of independent particles, without local fields or spin–orbit coupling. The free electrons' damping isn't calculated, but taken as 0.1 eV. The transitions between bands are smeared by 0.1 eV, and their lifetimes, which would smooth peaks and dips, are left out.", "A reflectance is a flat surface's at normal incidence, and the colour is that of its mirror reflection in daylight. They and ε are means over polarisations. The film is free-standing and has that mean ε, and the sunlight is AM1.5G. The sphere is far smaller than the wavelength, and a value for a range is a mean over photon energy.", "r²SCAN puts the filled d bands of Au too high, so any transitions from them begin too low, in a true metal by some tenths of an eV.", "The lowest plasmon is taken as the first energy at which ε₁ rises through zero with an ε₂ under 2, or under 5 if that zero is sharp."], "values": {"unscreened_plasma_energy_of_free_electrons_eV": 4.7, "least_unscreened_plasma_energy_over_polarisations_eV": 3.82, "polarisation_of_plasmon_and_onset": "along c", "lowest_plasmon_eV": null, "interband_onset_eV": null, "reflectance_percent": {"450 nm": 45, "550 nm": 56, "633 nm": 76, "650 nm": 77}, "permittivity_at_633_nm": {"ε1": -12, "ε2": 8.4}, "interband_ε2": {"0.5 eV": 116, "0.75 eV": 63, "1 eV": 34, "1.25 eV": 21, "1.5 eV": 18, "2 eV": 7.5, "3 eV": 9.4, "5 eV": 5.2}, "plasmonic_quality_−ε1/ε2_at_633_nm": 1.4, "colour_CIELAB": {"L*": 81, "a*": 9, "b*": 14, "C*": 16}, "sunlight_absorbed_by_an_opaque_piece_percent": 30, "daylight_through_a_10_nm_film_percent": 43, "width_of_hyperbolic_range_eV": 0.0, "absorption_of_a_small_sphere_in_water_um2_per_um3": {"400 to 700 nm": 27, "700 to 1350 nm": 3.4}, "mean_interband_ε2_from_800_to_2500_nm": 44}, "structure": {"cell": {"a": 9.614, "c": 13.96}, "sites": [["Ca", "6c", 0, 0, 0.3385], ["Au", "6c", 0, 0, 0.1031], ["Au", "9d", 0.5, 0, 0.5], ["Au", "18f", 0.3153, 0, 0], ["Au", "18h", 0.1642, 0.8358, 0.4904]], "relaxed_in": "r²SCAN", "starting_structure": "a calculated one from the Alexandria database"}, "ground_state": {"method": "r²SCAN", "program": "dft", "energy_above_hull_meV_per_atom": 22, "magnetic_order": "none"}, "notes_on_the_results": {"notes": ["The free electrons' plasma energy is 4.70 eV (3.8 across c and 6.1 along c). The plasmon is given for light polarised along c, where the crystal conducts best. That polarisation's ε₁ first rises through zero at 6.22 eV, but with an ε₂ of 2.9 that is too damped to count as a plasmon. With such a loss a zero counts only if its width is under a fifth of its energy, and this one's width is 4.27 eV. That polarisation has no plasmon up to 22 eV.", "Up to 8 eV, the mean ε₂ of the transitions between bands has a local peak of 9.4 at 3.0 eV. For light polarised along c, the ε₂ of the transitions between bands is already over 1 at 0.3 eV, the lowest energy that is looked at, so no onset is given.", "At 633 nm, by axis, ε is −12 + 11i across c and −11 + 3.7i along c. Depending on the polarisation, it reflects 71% across c and 85% along c, a contrast of 14 points.", "The absorption of a small sphere of it in water has no strong, clear peak between 0.5 and 5 eV, but rises to 87 μm² per μm³ by 5 eV. The sphere's plasmon needs ε₁ near −3.5 and a small ε₂."]}, "run_times": {"this_property": ["r²SCAN single point with independent-particle optics (19 atoms, 175 k-points, 290 bands, k·p interpolation between the k-points): 3.8 min on 4 vCPUs (AMD EPYC)."]}}